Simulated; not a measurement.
{"formula": "HoTe3", "space_group": "Cmcm", "property": "orbital make-up of the electronic states", "method": {"name": "r²SCAN+rVV10, with Löwdin's projections of the states", "program": "our DFT code", "known_error": "In our tests on 61 crystals, our DFT code and VASP agreed within 0.05 eV on a centre and 1 point on a share nine times in ten, but another choice of orbitals often changes a share by 10 to 60% of itself, and typically moves a centre by 0.1 eV, or by 0.3 for an early metal's d and 0.7 for a metal's p."}, "notes": ["Our DFT code projects the states on free atoms' orbitals, made orthogonal by Löwdin's method, and our own script averages over energy, so counts and shares are approximate.", "A shell's centre is the mean energy of the middle 80% of its filled states, over all its element's atoms, and its marks are the means around their 10% and 90% points. Its count includes its share of the bonds, so a formally empty shell has one too.", "Energies are from the Fermi level, and states are counted down to −17 eV. A shell may have gaps between its marks, so its centre is a mean and needn't be a level. Weight in a distant band can pull a mark far out, and the centre too.", "Densities of states are of both spins, and are converged to about 5%, except beside narrow peaks and in dips. Those at the Fermi level are averaged over about 0.1 eV, so beside a steep edge they take in its tail.", "The rest of the states lies in shells that aren't named, such as most elements' outer s, or in no orbital, as between the atoms. Most metals' empty p shells aren't projected on, so their neighbours' counts and shares take in part of that weight.", "The d shell of Ho is wide enough to take in part of the neighbours' states, so its weight in the filled states and at the Fermi level can be too high.", "These states are calculated without spin–orbit coupling, which would split Te 5p.", "The remaining notes are on the crystal's structure and ground state.", "Ho is calculated as trivalent, with its 4f electrons held in the core, so their moment and levels are left out. Its PAW file is pslibrary's, regenerated with an added f projector that was set by agreement with VASP.", "The ground state's values with spin–orbit coupling are our DFT code's without it, plus the changes that VASP finds in r²SCAN, since our DFT code can't add it with our PAW files that hold 4f electrons in the core."], "values": {"filled_shells": {"Ho 5d": {"electrons_per_atom": 2.0, "centre_eV": null, "lower_mark_eV": null, "upper_mark_eV": -1.0}, "Te 5s": {"electrons_per_atom": 1.8, "centre_eV": -11.21, "lower_mark_eV": -13.2, "upper_mark_eV": -7.1}, "Te 5p": {"electrons_per_atom": 4.2, "centre_eV": -2.85, "lower_mark_eV": -5.8, "upper_mark_eV": -0.8}}, "states_at_the_fermi_level_per_eV_per_atom": 0.2, "mean_states_per_eV_per_atom_in_ranges_from_the_fermi_level": {"−1.5 to 0 eV": 0.62, "−0.3 to 0 eV": 0.28, "0 to 0.3 eV": 0.19, "0 to 1.5 eV": 0.18}, "shares_at_the_fermi_level_percent": {"Te 5p": 85, "Te 5s": 6, "Ho 5d": 5, "the rest": 4}, "states_at_the_fermi_level_per_eV_per_atom_of_its_element": {"Ho 5d": 0.037, "Te 5s": 0.017, "Te 5p": 0.23}}, "structure": {"cell": {"a": 4.255, "b": 25.567, "c": 4.351}, "sites": [["Ho", "4c", 0, 0.1703, 0.25], ["Te", "4c", 0, 0.2941, 0.25], ["Te", "4c", 0, 0.5731, 0.25], ["Te", "4c", 0, 0.9267, 0.25]], "relaxed_in": "r²SCAN+rVV10", "starting_structure": "a measured one from the Crystallography Open Database"}, "ground_state": {"method": "r²SCAN+rVV10", "program": "our DFT code", "energy_above_hull_meV_per_atom": 0, "magnetic_order_without_4f_moments": "none"}, "notes_on_the_results": {"notes": ["Part of Ho 5d lies far down, among the s bands, which pull its lower mark down to −9.9 eV, and can pull its centre too, which comes out at −2.99 eV, so neither is given as a value.", "Within 1.5 eV of the Fermi level the density of states, per eV and atom and averaged over about 0.1 eV, is highest (1.15) at the lower end of that range. Within 1.5 eV of the Fermi level it is lowest (0.17) at +0.75 eV."]}, "run_times": {"this_property": ["Our DFT code, r²SCAN+rVV10 single point with density of states (8 atoms, 648 k-points, 3,840-point k-mesh for the density of states): 48 s on 16 vCPUs (AMD EPYC)."]}}